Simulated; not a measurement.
{"formula": "C11H16N2O5S", "space_group": "P-1", "property": "band gap", "method": {"name": "HSE06, without phonons or spin–orbit coupling, but for the values that name the coupling", "program": "dft", "known_error": ""}, "notes": ["Coordinates of k are in the reciprocal axes of the conventional cell."], "structure": {"cell": {"a": 7.03, "b": 10.074, "c": 10.265, "alpha": 66.03, "beta": 76.12, "gamma": 73}, "sites": [["C", "2i", 0.0307, 0.1888, 0.3525], ["C", "2i", 0.1954, 0.379, 0.7485], ["C", "2i", 0.2259, 0.2383, 0.8782], ["C", "2i", 0.2371, 0.8555, 0.9207], ["C", "2i", 0.2471, 0.9681, 0.964], ["C", "2i", 0.2442, 0.5914, 0.9639], ["C", "2i", 0.2553, 0.7083, 0.0154], ["C", "2i", 0.2736, 0.9324, 0.1059], ["C", "2i", 0.2791, 0.6719, 0.1573], ["C", "2i", 0.2866, 0.7855, 0.198], ["C", "2i", 0.4132, 0.1756, 0.3636], ["H", "2i", 0.0694, 0.2497, 0.2383], ["H", "2i", 0.0737, 0.069, 0.3763], ["H", "2i", 0.0675, 0.4588, 0.7783], ["H", "2i", 0.1287, 0.7768, 0.6124], ["H", "2i", 0.1001, 0.6239, 0.9233], ["H", "2i", 0.168, 0.3631, 0.6563], ["H", "2i", 0.2019, 0.1236, 0.7614], ["H", "2i", 0.2128, 0.8856, 0.8106], ["H", "2i", 0.2627, 0.378, 0.0357], ["H", "2i", 0.2813, 0.0159, 0.1432], ["H", "2i", 0.2893, 0.5592, 0.234], ["H", "2i", 0.3268, 0.4277, 0.7173], ["H", "2i", 0.3644, 0.5885, 0.8734], ["H", "2i", 0.4226, 0.2522, 0.2519], ["H", "2i", 0.4352, 0.0614, 0.3705], ["H", "2i", 0.4792, 0.8153, 0.5813], ["O", "2i", 0.1463, 0.1222, 0.6019], ["O", "2i", 0.2496, 0.2394, 0.9935], ["O", "2i", 0.262, 0.4515, 0.0767], ["O", "2i", 0.2869, 0.6266, 0.4357], ["O", "2i", 0.3524, 0.8421, 0.3773], ["N", "2i", 0.2256, 0.1123, 0.8609], ["N", "2i", 0.3098, 0.7487, 0.347], ["S", "2i", 0.1673, 0.2343, 0.4495]], "relaxed_in": "r²SCAN+rVV10", "starting_structure": "a measured one from the Crystallography Open Database"}, "values": {"band_gap_eV": 3.03, "gap_type": "indirect", "valence_top_at": "zone-boundary point k = (0, 0.5, 0)", "conduction_bottom_at": "zone-boundary point k = (0.5, 0.5, 0.5)", "least_direct_gap_eV": 3.11, "least_direct_gap_at": "zone-boundary point k = (0, 0.5, 0)", "band_gap_with_spin_orbit_eV": 3.04}, "ground_state": {"method": "r²SCAN+rVV10", "program": "dft", "energy_above_hull_meV_per_atom": 276, "band_gap_eV": 2.14, "magnetic_order": "none"}, "notes_on_the_results": {"notes": ["The gap with spin–orbit coupling is HSE06's, plus the 0.01 eV that the coupling adds to the gap in r²SCAN on this structure.", "The remaining notes are on the crystal's structure and ground state.", "Its volume ends 5% smaller than in the measured structure from which it began. The calculation leaves out thermal and zero-point expansion."]}, "run_times": {"this_property": ["HSE06 single point with band energies (70 atoms, 18 k-points, bands at 6 k-points): 43 s on 32 vCPUs (Intel Xeon).", "r²SCAN single point, 2 runs (70 atoms): 14 s (18 k-points) and 28 s (72 k-points) on 16 vCPUs (Intel Xeon).", "r²SCAN single point with band energies, 3 runs (70 atoms, 18 k-points): from 16 s (bands at 15 k-points) to 47 s (bands at 66 k-points) on 16 vCPUs, summing to 81 s.", "r²SCAN+SOC single point with band energies (70 atoms, 18 k-points, with a search for the band edges over many further k-points): 20 s on 16 vCPUs (AMD EPYC).", "Together these used 61 vCPU-minutes.", "Of these, the runs added for a study of the band edges with spin–orbit coupling (methods run: r²SCAN, r²SCAN+SOC) used 38 vCPU-minutes.", "A calculation may also rest on runs that weren't added for it."]}}